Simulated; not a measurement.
{"formula": "CrSnSe3", "space_group": "R-3", "property": "Mössbauer parameters", "of": {"nucleus": "119Sn"}, "method": {"name": "r²SCAN+rVV10", "program": "dft", "known_error": "In our tests its isomer shifts missed 27 measured ones by 0.12 mm/s on average, and its splittings were typically a quarter off, and too large for tin(II)."}, "notes": ["The parameters are for atoms at rest. Velocities are for the γ ray of 23.87 keV. The splitting has the sign of eQVzz, for the excited level's tabulated quadrupole moment Q of −132 mb (Stone, IAEA, INDC(NDS)-0833, 2021).", "The hyperfine field rests on the calculated magnetic order, leaves out its orbital and dipolar parts, and isn't given as a value. At Sb in Pd₂MnSb it was 15% too large (Phys. Rev. C 13, OSTI 7362589).", "The isomer shift is against CaSnO₃ or SnO₂, from the density at the nucleus by a straight line that is fitted to the measured shifts of 27 sites. How well it ranks similar crystals hasn't been tested.", "Spin–orbit coupling is left out, which can move the gradients at and beside Sn. In our tests it moved some heavy elements' by next to nothing, and Bi's in Bi₂Se₃ by over half.", "The gradients are those of the magnetic state, whose order, uneven filling of the orbitals or slight distortion can give a site a gradient or an asymmetry that the structure's symmetry forbids.", "The remaining notes are on the crystal's structure and ground state.", "Without a U, the gap in r²SCAN+rVV10 of a compound with moments on an open d shell can be several times too narrow.", "r²SCAN+rVV10 can choose the wrong magnetic order, or give one to a crystal that really has none."], "caution": "The crystal's structure or ground state is in some doubt; see the notes after the results.", "values": {"sites": {"Sn": {"isomer_shift_mm_per_s": 1.91, "quadrupole_splitting_mm_per_s": 0.86, "Vzz_1e21_V_per_m2": -10.4, "asymmetry": 0, "Vzz_axis": "along c (towards a neighbouring Sn)", "contact_hyperfine_field_T": null}}}, "structure": {"cell": {"a": 6.547, "c": 19.295}, "sites": [["Cr", "6c", 0, 0, 0.1656], ["Sn", "6c", 0, 0, 0.4301], ["Se", "18f", 0.0039, 0.3922, 0.4165]], "relaxed_in": "r²SCAN+rVV10", "starting_structure": "a guess, made by putting other elements into a structure that a learned potential had relaxed, and scaling its cell"}, "ground_state": {"method": "r²SCAN+rVV10", "program": "dft", "energy_above_hull_meV_per_atom": 108, "magnetic_order": "ferromagnetic"}, "notes_on_the_results": {"notes": ["At Sn the calculation gives a contact hyperfine field of −0.7 T, counted as positive along the crystal's net spin moment.", "By Löwdin's projections, Sn's valence shell holds 1.34 s and 2.18 p electrons, of which the p orbital along the axis of Vzz holds 0.82 electrons, and the two across it 0.68 each on average. These counts move charge from anions to cations, so they compare only between sites with like neighbours, and to about 0.03 electron. In our tests an imbalance of under 0.2 electron followed the gradient poorly. In a few test crystals an s electron was worth about +3.6 mm/s of shift, and a p electron −0.4.", "The remaining notes are on the crystal's structure and ground state.", "The gap depends on the magnetic order: on the k-points of the final runs in r²SCAN+rVV10, an order with opposed spins at +6.7 meV per Cr has a gap about 0.3 eV wider than the given order's."]}, "run_times": {"this_property": ["r²SCAN+rVV10 single point with electric field gradients (10 atoms, 196 k-points, spin-polarised): 30 s on 16 vCPUs (AMD EPYC).", "r²SCAN+rVV10 single point (10 atoms, 196 k-points, spin-polarised): 26 s on 16 vCPUs (AMD EPYC).", "Together these used 15 vCPU-minutes."]}}